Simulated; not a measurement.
{"series": "the reactions of one N vacancy (at N124, a vacancy of N) in a stack of Al₂O₃ on GaN(0001), by the reagent", "what_changes": "the reagent", "about": "These values are gathered from the members' own records, and the series may have further members that aren't given here. A pair of members is compared in the methods that have both. The methods disagree on it if two put it in opposite orders, each by more than any stated margin, and it's otherwise too close to tell if one is within that margin. Signs are counted likewise. A percentage is null where the mean size is within the margin. Agreement between methods doesn't show that they're right.", "quantities": [{"quantity": "the barrier from the start, in eV", "methods_and_checks": ["Plane-wave PAW DFT, with waves that fade out about a cutoff of 510 eV and end at 561, the one k-point (¼, ¼, ¼) and 0.01 eV of Gaussian smearing. A learned potential proposed each route, and r²SCAN and HSE06 each relaxed its ends and its elastic band, unless a member's note says otherwise. The other hybrids are single points on HSE06's path, and the other functionals on r²SCAN's. Each member has its own lowest route, so the partner atoms can differ, as well as what the series changes. A route has a start and an end. Each is this route's own local minimum, with the reactants or the products side by side, and their lowest form can lie well under it. Against 10 measured activation energies of H₂'s reaction with dangling bonds and of the H's loss, with zero-point terms, HSE06 was 0.35 eV off on average (16% of their size). That missed our marks, but beat predicting no change between like cases. The others' mean misses were: HISS 0.36 eV (17%), r²SCAN 0.39 eV (18%). At the Si and Ge of a channel, its barriers counted from H₂ in the gas were on average 0.33 eV too low (21%), and its energies to free an H atom 0.48 eV too high (18%). Some of the measured barriers count from H₂ dissolved in the oxide, which could move that first error by 0.1 eV (6%) either way. Those are all in Si, SiGe, SiC or SiO₂, and no other material's, passivant's or step's energy was checked. On Al₂O₃ on GaN(0001): The disorder of so small a cell leaves a built-in field of about 0.9 V/nm in the film, in HSE06, which shifts its levels with depth. The Al₂O₃ has partly ordered, following the crystal, with its O in five planes, so it is no true glass, though its band edges are taken as the glass's."], "members": [{"member": "H that leaves", "note": "The step is H in the N vacancy → the vacancy + H on a nearby anion, in a cell of charge +2. In HSE06 the path passes a well of at least 0.21 eV, so it is more than one step, and only one of its tops was climbed.", "HSE06": 1.17, "HISS": 1.3, "r²SCAN": 1.21}, {"member": "H₂", "note": "The step is the N vacancy + H₂ → 2 H on its cations, in a cell of charge +1.", "HSE06": 0.86, "HISS": 0.91, "r²SCAN": 0.81}], "agreement": {"margin": 0.05, "all methods": {"on_each_member's_sign": {"agree": 2, "disagree": 0}, "on_each_pair's_order": {"agree": 1, "disagree": 0}}, "HISS against HSE06": {"on_each_member's_sign": {"agree": 2, "disagree": 0}, "on_each_pair's_order": {"agree": 1, "disagree": 0}, "mean_difference": 0.09, "mean_absolute_difference_as_percent_of_the_mean_size": 8.9, "mean_absolute_difference_in_changes_between_members_as_percent_of_their_mean_size": 25.8}, "r²SCAN against HSE06": {"on_each_member's_sign": {"agree": 2, "disagree": 0}, "on_each_pair's_order": {"agree": 1, "disagree": 0}, "mean_difference": -0.005, "mean_absolute_difference_as_percent_of_the_mean_size": 4.4, "mean_absolute_difference_in_changes_between_members_as_percent_of_their_mean_size": 29.0}}}, {"quantity": "the reverse barrier, in eV", "methods_and_checks": ["Plane-wave PAW DFT, with waves that fade out about a cutoff of 510 eV and end at 561, the one k-point (¼, ¼, ¼) and 0.01 eV of Gaussian smearing. A learned potential proposed each route, and r²SCAN and HSE06 each relaxed its ends and its elastic band, unless a member's note says otherwise. The other hybrids are single points on HSE06's path, and the other functionals on r²SCAN's. Each member has its own lowest route, so the partner atoms can differ, as well as what the series changes. A route has a start and an end. Each is this route's own local minimum, with the reactants or the products side by side, and their lowest form can lie well under it. Against 10 measured activation energies of H₂'s reaction with dangling bonds and of the H's loss, with zero-point terms, HSE06 was 0.35 eV off on average (16% of their size). That missed our marks, but beat predicting no change between like cases. The others' mean misses were: HISS 0.36 eV (17%), r²SCAN 0.39 eV (18%). At the Si and Ge of a channel, its barriers counted from H₂ in the gas were on average 0.33 eV too low (21%), and its energies to free an H atom 0.48 eV too high (18%). Some of the measured barriers count from H₂ dissolved in the oxide, which could move that first error by 0.1 eV (6%) either way. Those are all in Si, SiGe, SiC or SiO₂, and no other material's, passivant's or step's energy was checked. On Al₂O₃ on GaN(0001): The disorder of so small a cell leaves a built-in field of about 0.9 V/nm in the film, in HSE06, which shifts its levels with depth. The Al₂O₃ has partly ordered, following the crystal, with its O in five planes, so it is no true glass, though its band edges are taken as the glass's."], "members": [{"member": "H that leaves", "note": "The step is H in the N vacancy → the vacancy + H on a nearby anion, in a cell of charge +2. In HSE06 the path passes a well of at least 0.21 eV, so it is more than one step, and only one of its tops was climbed.", "HSE06": 1.12, "HISS": 1.08, "r²SCAN": 1.06}, {"member": "H₂", "note": "The step is the N vacancy + H₂ → 2 H on its cations, in a cell of charge +1.", "HSE06": 1.81, "HISS": 2.01, "r²SCAN": 1.79}], "agreement": {"margin": 0.05, "all methods": {"on_each_member's_sign": {"agree": 2, "disagree": 0}, "on_each_pair's_order": {"agree": 1, "disagree": 0}}, "HISS against HSE06": {"on_each_member's_sign": {"agree": 2, "disagree": 0}, "on_each_pair's_order": {"agree": 1, "disagree": 0}, "mean_difference": 0.08, "mean_absolute_difference_as_percent_of_the_mean_size": 8.2, "mean_absolute_difference_in_changes_between_members_as_percent_of_their_mean_size": 34.8}, "r²SCAN against HSE06": {"on_each_member's_sign": {"agree": 2, "disagree": 0}, "on_each_pair's_order": {"agree": 1, "disagree": 0}, "mean_difference": -0.04, "mean_absolute_difference_as_percent_of_the_mean_size": 2.7, "mean_absolute_difference_in_changes_between_members_as_percent_of_their_mean_size": 5.8}}}, {"quantity": "the reaction energy, in eV", "methods_and_checks": ["Plane-wave PAW DFT, with waves that fade out about a cutoff of 510 eV and end at 561, the one k-point (¼, ¼, ¼) and 0.01 eV of Gaussian smearing. A learned potential proposed each route, and r²SCAN and HSE06 each relaxed its ends and its elastic band, unless a member's note says otherwise. The other hybrids are single points on HSE06's path, and the other functionals on r²SCAN's. Each member has its own lowest route, so the partner atoms can differ, as well as what the series changes. A route has a start and an end. Each is this route's own local minimum, with the reactants or the products side by side, and their lowest form can lie well under it. Against 10 measured activation energies of H₂'s reaction with dangling bonds and of the H's loss, with zero-point terms, HSE06 was 0.35 eV off on average (16% of their size). That missed our marks, but beat predicting no change between like cases. The others' mean misses were: HISS 0.36 eV (17%), r²SCAN 0.39 eV (18%). At the Si and Ge of a channel, its barriers counted from H₂ in the gas were on average 0.33 eV too low (21%), and its energies to free an H atom 0.48 eV too high (18%). Some of the measured barriers count from H₂ dissolved in the oxide, which could move that first error by 0.1 eV (6%) either way. Those are all in Si, SiGe, SiC or SiO₂, and no other material's, passivant's or step's energy was checked. On Al₂O₃ on GaN(0001): The disorder of so small a cell leaves a built-in field of about 0.9 V/nm in the film, in HSE06, which shifts its levels with depth. The Al₂O₃ has partly ordered, following the crystal, with its O in five planes, so it is no true glass, though its band edges are taken as the glass's."], "members": [{"member": "H that leaves", "note": "The step is H in the N vacancy → the vacancy + H on a nearby anion, in a cell of charge +2. In HSE06 the path passes a well of at least 0.21 eV, so it is more than one step, and only one of its tops was climbed.", "HSE06": 0.05, "HISS": 0.21, "r²SCAN": 0.15}, {"member": "H₂", "note": "The step is the N vacancy + H₂ → 2 H on its cations, in a cell of charge +1.", "HSE06": -0.95, "HISS": -1.1, "r²SCAN": -0.98}], "agreement": {"margin": 0.05, "all methods": {"on_each_member's_sign": {"agree": 1, "disagree": 0, "too_close_to_tell": 1}, "on_each_pair's_order": {"agree": 1, "disagree": 0}}, "HISS against HSE06": {"on_each_member's_sign": {"agree": 1, "disagree": 0, "too_close_to_tell": 1}, "on_each_pair's_order": {"agree": 1, "disagree": 0}, "mean_difference": 0.005, "mean_absolute_difference_as_percent_of_the_mean_size": 31.0, "mean_absolute_difference_in_changes_between_members_as_percent_of_their_mean_size": 31.0}, "r²SCAN against HSE06": {"on_each_member's_sign": {"agree": 1, "disagree": 0, "too_close_to_tell": 1}, "on_each_pair's_order": {"agree": 1, "disagree": 0}, "mean_difference": 0.035, "mean_absolute_difference_as_percent_of_the_mean_size": 13.0, "mean_absolute_difference_in_changes_between_members_as_percent_of_their_mean_size": 13.0}}}]}